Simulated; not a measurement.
{"molecule": "HfF3Cl", "what": "The cross section and rate for the ionisation of chlorotrifluorohafnium by electrons, with its polarisability, in the gas", "formula": "ClF3Hf", "about": "Each species is calculated as one molecule in vacuum, in its lowest form found. Molecules are chosen to fill series, and some have never been made.", "series": ["The ions of MF3Cl, in the gas", "The ions of HfClX3, in the gas", "The ions of HfF3X, in the gas", "The ions of HfFₙCl, in the gas", "The ions of HfF₄₋ₙClₙ, in the gas"], "method": {"structure": "The lowest form found of the neutral, a singlet, from starts that the learned potential OrbMol-v2 proposed. It was relaxed in ωB97X-D3(BJ), in PySCF.", "cross_section": "The binary-encounter-Bethe (BEB) model of Kim and Rudd (Phys. Rev. A 50, 3954), a formula with no fitted constant, on the binding and kinetic energies of Hartree–Fock orbitals from PySCF 2.15.1. Those are in def2-TZVP. The level with the largest share (95%) of the orbital that ωB97X-D3(BJ)'s ion lacks is moved to ωB97M-V's vertical ionisation energy, as is any that lies above that, and the others keep Hartree–Fock's energies, which are often too deep. The rates depend strongly on those levels, so they're rougher than the peak. It's the total over all the ions that a collision gives, but leaves out excitation followed by autoionisation. Orbitals of like energies are listed together. Atoms beyond Ne have that basis uncontracted, and SBKJC core potentials, after Huo and Kim (Chem. Phys. Lett. 319, 576). Ionisation from those cores is left out.", "on_G₀W₀'s_levels": "The same sum, on ωB97X-D3(BJ)'s orbitals in that basis, with their binding energies from PySCF's G₀W₀ (density-fitted, by analytic continuation), and with no level moved. Each estimates a band of the photoelectron spectrum, without spin–orbit coupling, though beyond about 20 eV a real band often breaks up into satellites. Levels that DFT puts deeper than 40 eV only keep DFT's energies, and are marked so. A level's make-up is Löwdin's, in the free atoms' orbitals.", "dipole_and_polarisability": "ωB97M-V without its VV10 term, in PySCF, with all electrons in x2c-TZVPPall and diffuse functions. The polarisability is the electronic part alone, from the dipole in small static fields."}, "checks_against_measurements": ["On 1 measured peak cross section of a transition metal's compound, BEB on Hartree–Fock's levels is off by 0.30 Å² (2.0%), but that is too few to judge. BEB on G₀W₀'s levels is off by 9.7%.", "The rates, and the cross sections away from the peak, aren't checked.", "On 23 measured first photoelectron bands of transition metals' compounds (mostly closed shells), G₀W₀ is off by a mean of 0.25 eV (2.6%) and at most 0.7 eV, which passes the limit of 5% that was set beforehand. Their deeper levels aren't checked.", "On 16 measured polarisabilities (of hydrides, halides, three metallocenes and OsO4), ωB97M-V is off by a mean of 0.31 Å³ (3.6%), which passes the limit of 6% that was set beforehand, as do its trends. It had no case like this one, so this counts as unchecked."], "vertical_ionisation_energy_eV": {"ωB97M-V": 12.64, "PBE0-D3(BJ)": 12.55, "r²SCAN-D4": 12.42, "B2GP-PLYP-D3(BJ)": 12.61, "CCSD(T)": 12.66}, "Hartree–Fock_orbitals_[binding_eV,kinetic_eV,electrons]": [[13.5, 23.4, 4, "moved to the ionisation energy"], [14.7, 26.5, 2], [17.7, 83.3, 6], [18.3, 78.4, 6], [18.9, 80.1, 6], [29.8, 15.8, 2], [41.6, 101.0, 4], [42.4, 103.1, 2], [48.4, 48.5, 6], [84.3, 33.1, 2], [715.6, 1013.4, 6]], "BEB_cross_section_Å²": {"15 eV": 0.435, "20 eV": 1.78, "30 eV": 4.59, "50 eV": 7.32, "70 eV": 8.38, "100 eV": 8.72, "200 eV": 7.66, "500 eV": 4.9, "1000 eV": 3.09}, "its_peak": {"eV": 99, "Å²": 8.72}, "BEB_rate_coefficient_for_Maxwellian_electrons_m³_per_s": {"kT = 2 eV": {"value": 5.8e-17, "with_the_methods'_highest_and_lowest_ionisation_energies": [5.8e-17, 6.6e-17]}, "kT = 3 eV": {"value": 7.2e-16, "with_the_methods'_highest_and_lowest_ionisation_energies": [7.1e-16, 7.8e-16]}, "kT = 5 eV": {"value": 6.5e-15, "with_the_methods'_highest_and_lowest_ionisation_energies": [6.5e-15, 6.8e-15]}, "kT = 10 eV": {"value": 4.4e-14, "with_the_methods'_highest_and_lowest_ionisation_energies": [4.4e-14, 4.5e-14]}}, "on_G₀W₀'s_levels": {"G₀W₀_levels_[binding_eV,kinetic_eV,electrons,make-up]": [[12.8, 25.2, 4, "91% Cl 3p"], [13.8, 29.2, 2, "83% Cl 3p"], [15.4, 84.9, 6, "99% F 2p"], [16.0, 77.2, 6, "86% F 2p"], [16.6, 79.9, 6, "87% F 2p"], [25.2, 15.8, 2, "90% Cl 3s"], [36.5, 106.7, 6, "87% F 2s"], [43.5, 44.6, 6, "92% Hf 5p", "DFT's"], [75.4, 33.6, 2, "98% Hf 5s", "DFT's"], [674.0, 1012.9, 6, "100% F 1s", "DFT's"]], "BEB_cross_section_Å²": {"15 eV": 0.451, "20 eV": 2.4, "30 eV": 5.6, "50 eV": 8.66, "70 eV": 9.78, "100 eV": 10.1, "200 eV": 8.77, "500 eV": 5.56, "1000 eV": 3.48}, "its_peak": {"eV": 96, "Å²": 10.1}, "BEB_rate_coefficient_for_Maxwellian_electrons_m³_per_s": {"kT = 2 eV": 6.8e-17, "kT = 3 eV": 8.8e-16, "kT = 5 eV": 8.1e-15, "kT = 10 eV": 5.3e-14}, "agreement": "Its first level, at 12.77 eV, is 1% above ωB97M-V's vertical ionisation energy without its spin–orbit shift. Its peak is 16% above that on Hartree–Fock's levels, and its rate at kT = 3 eV is 23% above theirs."}, "in_ωB97M-V": {"dipole_moment_D": 0.06, "mean_polarisability_Å³": 7.26}, "atoms_in_ωB97X-D3(BJ)_Å": "Hf 0.000 0.000 0.000; F 1.398 -1.032 -0.761; F 0.599 1.791 0.179; F -0.396 -0.683 1.725; Cl -1.900 -0.085 -1.359", "run_times": ["ωB97X-D3(BJ) relaxations of a neutral species, with its vibrations, and its single points in four functionals and with spin–orbit coupling, and its ions at that structure, its Hartree–Fock orbitals and its dipole in small fields, in PySCF (5 atoms): 364 s on 8 vCPUs (AMD EPYC).", "ωB97X-D3(BJ) single points of a neutral and its cation, with the neutral's Hartree–Fock orbitals and G0W0 levels, in PySCF (5 atoms): 29 s on 4 vCPUs (AMD EPYC)."]}